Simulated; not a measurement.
{"series": "The residual resistivity of TaC (rock salt) with Mo on sites of Ta", "what_changes": "their number", "about": "These values are gathered from the members' own records, and the series may have further members that aren't given here. A pair of members is compared in the methods that have both. The methods disagree on it if two put it in opposite orders, each by more than any stated margin, and it's otherwise too close to tell if one is within that margin. Signs are counted likewise. A percentage is null where the mean size is within the margin. Agreement between methods doesn't show that they're right.", "quantities": [{"quantity": "the residual resistivity, in µΩ·cm", "methods_and_checks": ["The Kubo–Greenwood formula on plane-wave DFT in VASP, with our own extrapolation from an added scattering rate η to none, in three random supercells of about 200 sites, with their atoms at rest after relaxations by a learned potential and then PBEsol. The cells' scatter leaves a value unsure by several per cent or more, in all the methods alike, so close members' order is unsure. We didn't calculate whether a crystal would hold so much disorder. We compared about 680 of our results with about 3 defects for each 100 sites, in PBEsol, with the dilute limit by another method and program, which they needn't match exactly. In hosts with ample carriers, about 530 defects with no spin gave a median of 0.99 times that limit, with four fifths between 0.78 and 1.22 times, and all between 0.3 and 2.5. Another 70 weak scatterers, whose limit is under 5 µΩ·cm, gave 0.8 to 2.3 times, and 34 that were run with spin 0.2 to 1.9. In semimetals and other hosts with few carriers, 46 gave 0.1 to 3.3 times. That leaves out the cases that we call unresolved and ten whose guests lay in another place, and no larger amount was compared. The functionals share these errors, so their spread is no bound on them. This method narrowly passed its lab check on crystals. r²SCAN (or PBEsol, for three with moments) was off by a factor of 1.32 on average, where our limit for passing is 1.35, against the measured residual resistivities of 21 crystals with 2 to 26% of vacancies or solutes. It gave 0.6 to 1.3 times the measured value, but 3.5 times for one nitride whose perfect crystal is unstable. It put in the right order all ten pairs that differ only in amount, and whose measured values differ by over 20%. None had interstitials or exchanged atoms, and none was of NiAl, TiN, Ru, Mo, Rh or Ir."], "members": [{"member": "2.9 for each 100 of all its sites, which is 6% of its Ta sites", "r²SCAN": 14.4, "PBEsol": 13.6, "LDA": 13.4}, {"member": "12.0 for each 100 of all its sites, which is 24% of its Ta sites", "r²SCAN": 74.0, "PBEsol": 68.0, "LDA": 67.2}], "agreement": {"margin": 2.0, "all methods": {"on_each_member's_sign": {"agree": 2, "disagree": 0}, "on_each_pair's_order": {"agree": 1, "disagree": 0}}, "PBEsol against r²SCAN": {"on_each_member's_sign": {"agree": 2, "disagree": 0}, "on_each_pair's_order": {"agree": 1, "disagree": 0}, "mean_difference": -3.4, "mean_absolute_difference_as_percent_of_the_mean_size": 7.7, "mean_absolute_difference_in_changes_between_members_as_percent_of_their_mean_size": 8.7}, "LDA against r²SCAN": {"on_each_member's_sign": {"agree": 2, "disagree": 0}, "on_each_pair's_order": {"agree": 1, "disagree": 0}, "mean_difference": -3.9, "mean_absolute_difference_as_percent_of_the_mean_size": 8.8, "mean_absolute_difference_in_changes_between_members_as_percent_of_their_mean_size": 9.7}}}]}